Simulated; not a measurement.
{"formula": "CuHg2BS4", "space_group": "I-4", "property": "point defect", "of": {"defect": "Cu on Hg's site", "site": ["Hg", "2b", 0, 0, 0.5]}, "method": {"name": "DD-RSH-CAM supercell at one k-point, with the atoms held where r²SCAN left them after a search in PBEsol, and corrected for its size", "program": "VASP 6.6.1, with our DFT code for the band gap and the permittivities, and pydefect 0.10.1 for the correction"}, "notes": ["Those differ slightly, which adds to the error of any difference between the runs, and can by itself fail a check.", "Where Cu has a partly filled d or f shell, its levels are less sure, since its structures and spins come from semilocal functionals, and a hybrid too can misplace such a shell.", "Only the nearest neighbours are listed, so longer bonds may be left out.", "The remaining notes are on the crystal's structure and ground state.", "r²SCAN puts Cu's and Ag's filled d levels too high, so such a compound's gap is typically 0.6 to 1.1 eV too narrow, and can close."], "caution": "Some of these results are doubtful; see the notes after them.", "values": {"host_band_gap_eV": 1.5, "stable_charges": [0, -1], "further_charges_may_be_stable": true, "transition_levels": [{"charges": "0/-1", "above_valence_band_eV": 0.91, "below_conduction_band_eV": 0.59}]}, "structure": {"cell": {"a": 5.493, "c": 10.195}, "sites": [["Cu", "2a", 0, 0, 0], ["Hg", "2b", 0, 0, 0.5], ["Hg", "2c", 0, 0.5, 0.25], ["B", "2d", 0, 0.5, 0.75], ["S", "8g", 0.1786, 0.2794, 0.8638]], "relaxed_in": "r²SCAN", "starting_structure": "a calculated one from the Alexandria database"}, "ground_state": {"method": "r²SCAN", "program": "our DFT code", "energy_above_hull_meV_per_atom": 34, "magnetic_order": "none"}, "notes_on_the_results": {"notes": ["Charges from +1 to −3 were calculated, in a supercell of 48 atoms whose images lie 10.1 Å apart. There, at one mean-value k-point, away from Γ, VASP relaxed 16 defect structures with PBEsol, and then, with r²SCAN, the best at each charge that the defect held. A relaxation stops, often at its first step in the second functional, once it is predicted to gain under 4 meV more in the first or 8 meV in the second, and that gain is counted. One that runs out of steps may have up to 50 meV left. The size correction (after Kumagai and Oba) uses a static permittivity of 17.2 to 19.8 by axis, from our DFT code's perturbation theory with r²SCAN. That functional gives this crystal a direct gap of only 0.44 eV, so the permittivity is a rough one, from a coarse k-mesh that avoids the points of high symmetry. Of two sites it is on the one that is lowest at a charge of −1, by 0.23 eV in PBEsol. Its other charges were started only there, and on another site its levels may differ.", "VASP then ran DD-RSH-CAM on three of the defect's structures and on the perfect cell, with the atoms held. Those are the states that were stable in r²SCAN or might become so, with any other spin that lay lowest in PBEsol but that neither of the two could hold, and the hybrid hasn't tested any other charge. The valence-band top is the perfect cell's highest level, moved by r²SCAN's step from its k-point to the true top, and the gap of 1.5 eV is DD-RSH-CAM's by our DFT code. These values leave out spin–orbit coupling, which hardly changes the ground state's gap. DD-RSH-CAM's share of exact exchange falls from 100% at short range to 10% at long range, which is the inverse of the crystal's electronic permittivity, and is half way between at 0.4 Å. In our tests DD-RSH-CAM gives Cu₂O its measured gap, but makes those of CuCl, CuBr and CuI 0.5 to 0.8 eV too wide.", "As the Fermi level rises through the gap, the defect's charge goes from 0 to −1. (0/−1) lies 0.91 eV above the valence-band top and 0.59 eV below the conduction-band bottom. No positive state was found to be stable in the gap (but no starting structure put a second hole into the first one's distortion).", "Counting from the valence-band top, the study from r²SCAN's energies, in HSE06's gap of 1.3 eV, has (0/−1) at 0.35 eV. That puts (0/−1) 0.91 eV below HSE06's conduction-band bottom. That study's energy at a charge of 0 isn't plain r²SCAN's, whose self-interaction tends to spread a carrier. The trapped hole's energy is taken from its orbital, as calculated in the same structure without that carrier. Not all of that study's levels are settled.", "At a charge of −1, it has 4 S at 2.34 Å, where Hg had 4 S at 2.55 Å. At a charge of 0, with one unpaired electron and 89% of the atoms' spin on one Cu, it has 4 S at 2.35 Å, where Hg had 4 S at 2.55 Å.", "With self-interaction taken out, the study in r²SCAN traps a hole 0.35 eV from the valence-band top, at a charge of 0. Methods can differ by half an eV or more on such a carrier, even on one structure."], "on_the_method": {"known_error": "This sort of defect wasn't checked systematically, but donors' levels deeper than 0.1 eV were 0.4 eV from measured ones on average, and anion vacancies' 0.2 eV."}}, "run_times": {"this_property": ["Our DFT code, r²SCAN DFPT permittivity and Born charges with their ground state (8 atoms, 245 k-points, further k-points of its own for the field's response): 92 s on 16 vCPUs (AMD EPYC).", "Our DFT code, RPA@r²SCAN dielectric matrix at one q-point with its ground state (8 atoms, 4 k-points, 642 empty bands, 150 eV screening cutoff): 8 s on 16 vCPUs (AMD EPYC).", "Our DFT code, DD-RSH-CAM single point (8 atoms, 5×5×5 k-mesh): 49 s on 16 vCPUs (AMD EPYC).", "Our DFT code, DD-RSH-CAM's screened stand-in single point with band energies (8 atoms, 5×5×5 k-mesh, bands at 2 k-points): 72 s on 16 vCPUs (AMD EPYC).", "Our DFT code, HSE06 single point with band energies (8 atoms, 5×5×5 k-mesh, bands at 2 k-points): 1.9 min on 16 vCPUs (Intel Xeon).", "Our DFT code, r²SCAN single point with band energies (8 atoms, 128 k-points, bands at 4 k-points): 4 s on 4 vCPUs (AMD EPYC 9R45).", "Our DFT code, r²SCAN DFPT permittivity and Born charges with their ground state (8 atoms, 4×4×4 k-mesh): 3.5 min on 4 vCPUs (AMD EPYC 9R14).", "Our DFT code, r²SCAN DFPT Γ-point phonons with their ground state (8 atoms, 4×4×4 k-mesh): 15 min on 4 vCPUs (AMD EPYC 9R45).", "pydefect, finite-size charge corrections, 22 runs: 2 to 3 s each on 4 vCPUs, summing to 45 s.", "Its runs, timed or not, include those on the perfect crystal, and the semilocal search for the defect's structures."]}}